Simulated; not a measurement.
{"formula": "SrMnAl11", "space_group": "C2/m", "property": "relaxed structure and formation energy", "method": {"name": "r²SCAN", "program": "dft", "known_error": "On magnetic metals in our tests, it missed measured formation enthalpies by 0.08 eV per atom and volumes by 2% on average. Its competing phases and elements may have used any of our builds. Put on one zero, their energies agreed within 0.13 meV per atom in nine of ten, but about one magnetic run in fifty ended in another state."}, "notes": ["A learned potential took the relaxation's first steps, and DFT finished it. No distortion of lower symmetry was looked for, except any that an order of spins or orbitals brings, so the crystal may be unstable against one.", "The hull is built from a list of measured and predicted phases of these elements, in the same method. Most of those were relaxed by a learned potential and then loosely by DFT, which in a few left the potential's cell as it was.", "In our tests the cohesive energies of 22 transition metals missed by 0.4 eV per atom on average, and a compound carries its elements' errors in proportion.", "The states at the Fermi level are averaged over about 0.1 eV.", "A label such as Al1 counts that element's sites, in the structure's order.", "Our list of phases has no other structure of this formula, so none was compared.", "r²SCAN can give a metal moments that are too large, or that the real one lacks, and can choose the wrong order."], "values": {"formation_energy_eV_per_atom": -0.13, "energy_above_hull_meV_per_atom": 41, "cohesive_energy_eV_per_atom": 3.56, "band_gap_eV": 0.0, "states_at_fermi_level_per_eV_per_atom": 0.39, "unenhanced_sommerfeld_coefficient_mJ_per_K2_per_mol_of_atoms": 0.91, "density_g_per_cm3": 3.21, "volume_Å3_per_atom": 17.48, "magnetic_order": "antiferromagnetic", "kind_of_order_is_decided_in_this_method": true, "net_moment_μB_per_formula_unit": 0.0, "dimensions_of_bonding": 3, "is_polar": false, "nearest_neighbours_Å": {"Mn–Al": 2.61, "Al–Al": 2.62, "Sr–Al": 3.31}, "neighbours": {"Sr": "18 Al at 3.31 to 3.60 Å and 2 Mn at 3.63 Å", "Mn": "10 Al (4 at 2.61, 2 at 2.62 and 4 at 2.75 Å) and 2 Sr at 3.63 Å [icosahedron]", "Al1": "2 Mn at 2.62 Å, 8 Al (4 at 2.67 and 4 at 2.78 Å) and 2 Sr at 3.60 Å [icosahedron]", "Al2": "10 Al at 2.62 to 2.96 Å and 2 Sr at 3.48 Å [icosahedron]", "Al3": "1 Mn at 2.61 Å, 9 Al at 2.67 to 3.18 Å and 2 Sr at 3.38 and 3.40 Å [distorted icosahedron]", "Al4": "12 Al at 2.70 to 3.27 Å, 1 Mn at 2.75 Å and 1 Sr at 3.31 Å"}, "lowest_mixture_of_other_formulas": [{"formula": "SrAl4", "space_group": "I4/mmm", "share_of_atoms": 0.385, "formation_energy_eV_per_atom": -0.26, "structure_is_from": "the Materials Project"}, {"formula": "Mn3Al10", "space_group": "P6_3/mmc", "share_of_atoms": 0.333, "formation_energy_eV_per_atom": -0.214, "structure_is_from": "the Materials Project"}, {"formula": "Al", "share_of_atoms": 0.282}], "energy_above_that_mixture_meV_per_atom": 41}, "structure": {"cell": {"a": 5.235, "b": 12.893, "c": 7.193, "beta": 110.56}, "sites": [["Sr", "2a", 0, 0, 0], ["Mn", "2d", 0, 0.5, 0.5], ["Al", "2c", 0, 0, 0.5], ["Al", "4e", 0.25, 0.25, 0], ["Al", "8j", 0.1108, 0.3873, 0.2361], ["Al", "8j", 0.1884, 0.1746, 0.3606]], "relaxed_in": "r²SCAN", "before_relaxation": {"source": "a calculated one from the Alexandria database", "space_group": "C2/m", "cell": {"a": 5.239, "b": 12.838, "c": 7.212, "beta": 109.9}, "sites": [["Sr", "2a", 0, 0, 0], ["Mn", "2d", 0, 0.5, 0.5], ["Al", "2c", 0, 0, 0.5], ["Al", "4e", 0.25, 0.25, 0], ["Al", "8j", 0.109, 0.3903, 0.234], ["Al", "8j", 0.1947, 0.1725, 0.3641]]}}, "notes_on_the_results": {"notes": ["The formation energy is relative to fcc Sr (ferromagnetic in r²SCAN, unlike the real metal; the moments lower that metal by about 8 meV per Sr atom), antiferromagnetic δ-Mn (lower in r²SCAN than its usual form) and fcc Al."]}, "run_times": {"relaxation_and_ground_state": ["The learned potential PET-OMat, first guess at the structure, which DFT may not use (13 atoms): 11 s on 4 vCPUs (AMD EPYC).", "r²SCAN single point (13 atoms, 48 k-points, spin-polarised): 7 s on 4 vCPUs (AMD EPYC).", "r²SCAN single point, 12 runs: from 7 s (13 atoms, 240 k-points, light settings) to 29 s (26 atoms, 210 k-points, spin-polarised) on 16 vCPUs (AMD EPYC), summing to 2.9 min.", "r²SCAN relaxation, 4 runs (spin-polarised): from 17 s (13 atoms, 192 k-points, 5 steps) to 34 s (26 atoms, 210 k-points, 4 steps) on 16 vCPUs (AMD EPYC), summing to 1.7 min.", "r²SCAN single point with band energies (26 atoms, 210 k-points, bands at 188 k-points, spin-polarised): 45 s on 16 vCPUs (AMD EPYC).", "Together these used 87 vCPU-minutes."]}}